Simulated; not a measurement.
{"formula": "AgZn2Al3", "space_group": "Cmc2_1", "property": "Bader charges", "method": {"name": "r²SCAN, with Bader's analysis of the density", "program": "our DFT code", "known_error": "In our tests on over 100 crystals, our DFT code's and VASP's mean charges of an element differed by 0.01 e in the median, and by about 0.3 e at most, in perchlorates, where our DFT code's match a calculation with all the electrons."}, "notes": ["Sites are numbered by element in the order of the structure's list, and are given only where an element's atoms differ by 0.05 e or more.", "A Bader charge is not an oxidation state: in a salt it's usually smaller, and in an alloy it also counts how the atoms share the space.", "Our own script averages the atoms' charges, and gives any maximum of the density on a bond between two like atoms of a non-metal or metalloid to those atoms.", "Electrons between the atoms, as in an electride, count as an atom's unless the density has a maximum there."], "structure": {"cell": {"a": 11.216, "b": 6.163, "c": 5.875}, "sites": [["Ag", "4a", 0, 0.043, 0], ["Zn", "8b", 0.1175, 0.2821, 0.2989], ["Al", "4a", 0, 0.3679, 0.6893], ["Al", "8b", 0.2416, 0.0058, 0.0553]], "relaxed_in": "r²SCAN", "starting_structure": "a calculated one from the Alexandria database"}, "values": {"mean_charges_e": {"Ag": -0.73, "Zn": -1.22, "Al": 1.06}, "charges_of_unlike_sites_e": {"Al1": 0.97, "Al2": 1.1}, "mean_basin_volumes_Å3": {"Ag": 21.2, "Zn": 20.8, "Al": 12.9}}, "ground_state": {"method": "r²SCAN", "program": "our DFT code", "energy_above_hull_meV_per_atom": 87, "magnetic_order": "none"}, "run_times": {"this_property": ["Our DFT code, r²SCAN single point with Bader charges (12 atoms, 432 k-points): 50 s on 4 vCPUs (AMD EPYC)."]}}